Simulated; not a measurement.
{"formula": "Cs4Co3F10", "space_group": "P-1", "property": "phonon spectrum", "method": {"name": "harmonic phonons by finite displacements in r²SCAN+U", "program": "The DFT code for the forces and phonopy 4.13 for the interpolation, with our own scripts for the force constants and sums", "known_error": "In our tests of r²SCAN on magnetic insulators, mostly with a U, the highest optical frequency at Γ, without any longitudinal shift, was typically 1% from the measured one and at worst 35% (17 crystals), and the entropy, which lacks the spins' part, up to 22% too low (4)."}, "notes": ["The force constants are from frozen waves at 8 distinct wavevectors, on a superlattice that is at least 12 Å across.", "The LO–TO splitting is from Born charges and ε∞ found by perturbation theory with PBEsol+U, on the crystal as relaxed in PBEsol+U, with a U of 3.32 eV on Co, so the longitudinal modes and the highest frequency are less sure than the rest.", "The sums over the modes are given whether or not the crystal survives to each temperature, and leave out anharmonicity, thermal expansion and the spins' part.", "The forces are those of its calculated ferrimagnetic order at 0 K.", "An instability between the calculated wavevectors could be missed, as could a weak one to a uniform strain.", "The Debye temperature is that of a Debye spectrum with the same mean frequency, and can lie far from the usual one, which rests on the sound waves.", "The dispersion's lines are in the reciprocal axes of the conventional cell, and run from Γ up to the wave that doubles the primitive cell. A point with * is interpolated, which is least sure for the lowest branches, and can make a real mode imaginary. At ζ = 0 the longitudinal modes have their shift for that direction. Only the lowest and the highest modes are listed, and … stands for the rest.", "Wavevectors q are in the reciprocal axes of the conventional cell.", "The remaining notes are on the crystal's structure and ground state.", "The crystal's structure is within 0.1 Å of space group Cmce.", "In our tests on five chlorides and bromides, the gap in r²SCAN with a U was up to 1.5 eV too narrow. We have tested no fluoride, whose gap may be several eV too narrow.", "r²SCAN+U can choose the wrong magnetic order, or give one to a crystal that really has none.", "With a U, an order of the d orbitals can distort a crystal far more than it really does."], "caution": "Some of these results are doubtful; see the notes after them.", "values": {"has_imaginary_modes": false, "highest_frequency_cm-1": 484, "optical_frequencies_at_gamma_cm-1": [34, 39, 42, 43, 43, 45, 47, 47, 58, 62, 63, 67, 68, 69, 70, 71, 72, 72, 76, 78, 79, 81, 87, 88, 90, 93, 94, 101, 102, 104, 106, 107, 108, 114, 114, 116, 121, 122, 126, 135, 143, 146, 149, 152, 156, 156, 161, 166, 173, 174, 178, 185, 193, 193, 197, 204, 205, 207, 207, 217, 221, 225, 228, 231, 232, 236, 239, 244, 244, 250, 251, 258, 259, 264, 278, 298, 302, 305, 307, 312, 338, 347, 350, 356, 365, 369, 379, 381, 383, 402, 410, 414, 415, 416, 420, 436, 438, 480, 484], "frequencies_at_zone_boundary_cm-1": {"q = (0, 0, 1/2)": [20, 20, 22, 23, 39, 39, 42, 44, 51, 51, 56, 56, 58, 58, 64, 64, 70, 70, 74, 74, 75, 75, 78, 78, 87, 88, 90, 90, 90, 91, 101, 102, 108, 109, 110, 111, 112, 116, 118, 119, 128, 129, 135, 137, 142, 146, 152, 154, 156, 162, 172, 174, 177, 177, 189, 191, 194, 197, 206, 207, 209, 212, 213, 217, 223, 230, 234, 234, 236, 239, 244, 250, 255, 255, 257, 259, 268, 270, 302, 303, 306, 312, 331, 336, 347, 350, 365, 368, 377, 380, 382, 383, 404, 407, 415, 419, 422, 428, 438, 439, 484, 484], "q = (0, 1/2, 0)": [28, 32, 36, 36, 40, 41, 41, 55, 56, 59, 60, 60, 61, 64, 65, 66, 67, 68, 69, 70, 73, 76, 76, 78, 81, 84, 88, 88, 90, 91, 94, 98, 102, 104, 106, 110, 113, 115, 117, 122, 127, 129, 133, 144, 149, 150, 152, 155, 159, 165, 167, 174, 175, 179, 189, 192, 193, 196, 198, 203, 206, 209, 217, 221, 227, 229, 230, 232, 234, 239, 239, 244, 244, 255, 257, 257, 264, 268, 298, 305, 305, 309, 313, 333, 350, 361, 362, 365, 369, 381, 381, 383, 406, 409, 418, 421, 421, 425, 455, 461, 482, 484], "q = (0, 1/2, 1/2)": [36, 36, 36, 37, 37, 40, 45, 46, 53, 53, 62, 63, 63, 63, 66, 66, 68, 68, 69, 69, 73, 74, 76, 76, 81, 81, 88, 88, 91, 91, 102, 102, 103, 105, 107, 110, 110, 116, 118, 118, 129, 129, 134, 138, 146, 149, 153, 154, 155, 166, 172, 173, 177, 178, 191, 191, 195, 197, 205, 205, 206, 208, 211, 216, 223, 230, 230, 233, 236, 238, 242, 247, 248, 252, 257, 258, 261, 265, 302, 302, 310, 312, 320, 321, 350, 352, 365, 369, 375, 376, 381, 383, 406, 408, 417, 420, 423, 425, 458, 458, 484, 484], "q = (1/2, 1/2, 0)": [37, 38, 42, 42, 50, 50, 55, 55, 58, 58, 59, 60, 62, 62, 63, 64, 66, 66, 68, 68, 73, 74, 77, 78, 82, 84, 86, 89, 95, 98, 102, 103, 110, 113, 114, 115, 121, 123, 124, 124, 126, 128, 135, 137, 139, 147, 154, 157, 166, 167, 168, 173, 175, 179, 183, 184, 196, 199, 205, 206, 212, 215, 221, 225, 230, 232, 233, 238, 238, 240, 243, 245, 254, 255, 258, 268, 271, 273, 305, 306, 309, 317, 318, 319, 325, 338, 360, 361, 381, 384, 402, 402, 408, 408, 413, 414, 418, 420, 460, 462, 465, 466], "q = (1/2, 0, 0)": [37, 38, 42, 42, 49, 50, 55, 55, 58, 58, 60, 60, 62, 63, 63, 63, 66, 66, 68, 69, 73, 74, 77, 78, 82, 84, 86, 89, 96, 98, 102, 103, 110, 113, 114, 115, 121, 123, 123, 124, 128, 128, 134, 137, 139, 148, 154, 156, 166, 166, 170, 173, 175, 180, 184, 184, 195, 198, 205, 206, 211, 215, 223, 225, 231, 231, 234, 237, 238, 240, 242, 245, 254, 254, 259, 269, 270, 273, 305, 307, 311, 317, 319, 322, 325, 334, 360, 361, 381, 386, 399, 404, 408, 408, 412, 413, 419, 420, 461, 462, 465, 466], "q = (1/2, 1/2, 1/2)": [39, 40, 40, 42, 51, 52, 54, 55, 57, 58, 60, 60, 61, 62, 63, 63, 64, 64, 70, 71, 72, 74, 79, 81, 81, 84, 85, 87, 95, 97, 104, 104, 108, 108, 112, 115, 115, 121, 125, 127, 130, 133, 136, 139, 144, 147, 153, 156, 160, 161, 165, 171, 174, 177, 190, 191, 198, 199, 200, 207, 210, 213, 223, 227, 228, 230, 235, 238, 239, 240, 243, 247, 252, 256, 259, 259, 273, 281, 303, 307, 307, 317, 318, 319, 326, 338, 359, 360, 381, 386, 400, 406, 407, 408, 413, 415, 416, 419, 461, 462, 465, 466], "q = (1/2, 0, 1/2)": [39, 40, 40, 42, 50, 52, 54, 55, 57, 58, 60, 60, 60, 62, 63, 63, 64, 64, 70, 71, 72, 73, 79, 81, 81, 84, 85, 87, 95, 97, 104, 104, 108, 108, 112, 115, 116, 121, 126, 127, 132, 133, 135, 140, 144, 147, 154, 156, 160, 160, 166, 171, 174, 178, 189, 191, 198, 199, 202, 207, 210, 212, 223, 227, 228, 230, 235, 237, 237, 240, 243, 248, 253, 256, 259, 259, 275, 281, 303, 307, 309, 317, 318, 322, 325, 335, 359, 360, 381, 388, 400, 405, 407, 409, 411, 414, 416, 419, 461, 462, 465, 466]}, "dispersion_cm-1": {"(ζ, 0, 0)": {"ζ = 0": [0, 0, 0, 34, 39, 43, 43, 43, 45, 47, 47, 58, 62, 63, 67, 68, 69, "…", 431, 436, 448, 480, 484], "ζ = 1/4*": [25, 26, 39, 41, 41, 43, 46, 49, 52, 55, 58, 60, 62, 64, 66, "…", 423, 446, 452, 475, 476], "ζ = 1/2": [37, 38, 42, 42, 49, 50, 55, 55, 58, 58, 60, 60, 62, 63, 63, "…", 420, 461, 462, 465, 466]}, "(0, ζ, 0)": {"ζ = 0": [0, 0, 0, 34, 39, 43, 43, 43, 45, 47, 47, 58, 62, 63, 67, 68, 69, "…", 429, 436, 469, 480, 484], "ζ = 1/4*": [18, 19, 35, 36, 39, 41, 44, 44, 47, 54, 54, 59, 61, 63, 65, "…", 425, 449, 466, 481, 484], "ζ = 1/2": [28, 32, 36, 36, 40, 41, 41, 55, 56, 59, 59, 60, 61, 64, 65, "…", 425, 455, 461, 482, 484]}, "(0, 0, ζ)": {"ζ = 0": [0, 0, 0, 34, 39, 43, 43, 45, 47, 47, 51, 58, 62, 63, 67, 68, 70, "…", 433, 436, 438, 484, 484], "ζ = 1/4*": [10, 11, 20, 30, 33, 41, 44, 46, 48, 52, 53, 57, 62, 62, 63, "…", 430, 437, 439, 484, 484], "ζ = 1/2": [20, 20, 23, 23, 39, 39, 42, 44, 51, 51, 56, 56, 58, 58, 64, 64, "…", 428, 438, 439, 484, 484]}}, "density_of_states": {"bin_width_cm-1": 25, "percent_of_modes": [0, 6, 15, 8, 10, 5, 7, 6, 6, 9, 5, 0, 6, 2, 3, 3, 7, 1, 3, 1]}, "mean_frequency_cm-1": 195, "mean_frequency_by_element_cm-1": {"Cs": 66, "Co": 216, "F": 240}, "debye_temperature_of_the_mean_frequency_K": 373, "widest_gap_cm-1": 17, "branch_groups": [{"branches": 78, "range_cm-1": [0, 281], "kinetic_energy_percent": {"F": 52, "Cs": 31, "Co": 17}}, {"branches": 24, "range_cm-1": [298, 484], "kinetic_energy_percent": {"F": 81, "Co": 19}}], "zero_point_energy_meV_per_atom": 36.2, "vibrational_free_energy_meV_per_atom": {"50 K": 35, "100 K": 31, "200 K": 11, "298 K": -19, "600 K": -153, "1000 K": -389}, "vibrational_entropy_J_per_K_mol_atoms": {"50 K": 5.0, "100 K": 12.7, "200 K": 24.9, "298 K": 33.6, "600 K": 50.2, "1000 K": 62.7}, "isochoric_heat_capacity_J_per_K_mol_atoms": {"50 K": 7.9, "100 K": 14.5, "200 K": 20.6, "298 K": 22.7, "600 K": 24.3, "1000 K": 24.7}, "isochoric_specific_heat_at_298_K_J_per_g_K": 0.429, "mean_on_site_force_constant_N_per_m": {"Cs": 39, "Co": 208, "F": 79}, "rms_displacement_along_one_axis_at_298_K_Å": {"Cs": 0.137, "Co": 0.103, "F": 0.141}, "rms_displacement_along_one_axis_at_0_K_Å": {"Cs": 0.047, "Co": 0.044, "F": 0.071}, "rms_displacement_by_axis_at_298_K_Å": {"Cs": {"a": 0.126, "b": 0.127, "c": 0.155}, "Co": {"a": 0.102, "b": 0.106, "c": 0.099}, "F": {"a": 0.135, "b": 0.134, "c": 0.152}}}, "structure": {"cell": {"a": 6.204, "b": 7.9, "c": 13.872, "alpha": 90.07, "beta": 90.06, "gamma": 113.01}, "sites": [["Cs", "2i", 0.0432, 0.0869, 0.3614], ["Cs", "2i", 0.2417, 0.4882, 0.1096], ["Cs", "2i", 0.2551, 0.5107, 0.6094], ["Cs", "2i", 0.4567, 0.9122, 0.8602], ["Co", "1a", 0, 0, 0], ["Co", "1f", 0.5, 0, 0.5], ["Co", "2i", 0.1226, 0.2406, 0.8459], ["Co", "2i", 0.3786, 0.7579, 0.3451], ["F", "2i", 0.0221, 0.0492, 0.1456], ["F", "2i", 0.115, 0.8001, 0.0377], ["F", "2i", 0.1334, 0.7702, 0.2507], ["F", "2i", 0.1848, 0.8019, 0.4625], ["F", "2i", 0.2449, 0.4902, 0.3549], ["F", "2i", 0.2525, 0.5092, 0.8542], ["F", "2i", 0.3148, 0.1982, 0.9622], ["F", "2i", 0.3622, 0.2311, 0.7479], ["F", "2i", 0.3838, 0.1988, 0.5373], ["F", "2i", 0.4759, 0.9515, 0.6459]], "relaxed_in": "r²SCAN+U (U = 2.3 eV on Co)", "starting_structure": "a measured one from the Crystallography Open Database"}, "ground_state": {"method": "r²SCAN+U", "program": "dft", "energy_above_hull_meV_per_atom": 0, "magnetic_order": "ferrimagnetic"}, "notes_on_the_results": {"notes": ["The optical frequencies at Γ are without the shift of the longitudinal modes, which takes none above the highest.", "The zone's boundary is listed only where a wave doubles the cell. The softest mode there has 61% of its kinetic energy on Cs, 21% on F and 18% on Co, and moves the atoms mostly along b.", "Its d or f orbitals are ordered, and how its modes split depends on which of their states the search found.", "The remaining notes are on the crystal's structure and ground state.", "The crystal's relaxation began in space group Cmce with 34 atoms in the primitive cell, and didn't keep that symmetry.", "Its opposed Co moments are equal, as in an antiferromagnet, and it counts as ferrimagnetic only because no symmetry relates their sites."]}, "run_times": {"this_property": ["r²SCAN+U single point, 477 runs (spin-polarised): from 51 s (34 atoms, 32 k-points) to 5.6 min (68 atoms, 16 k-points) on 16 vCPUs, summing to 20 h.", "PBEsol+U single point, 2 runs (34 atoms, 18 k-points, spin-polarised): 19 to 32 s each on 16 vCPUs.", "PBEsol+U search for the lowest filling of the orbitals (34 atoms, 6 k-points, spin-polarised, light settings): 16 min on 4 vCPUs (AMD EPYC).", "PBEsol+U relaxation, 2 runs (34 atoms, spin-polarised): 48 s (18 k-points, 7 steps) and 73 s (72 k-points, 2 steps) on 16 vCPUs (AMD EPYC).", "PBEsol+U single point with band energies, 2 runs (34 atoms, 72 k-points, spin-polarised): 71 s (bands at 28 k-points) and 1.7 min (bands at 81 k-points) on 16 vCPUs (AMD EPYC).", "PBEsol+U DFPT permittivity and Born charges with their ground state (34 atoms, 24 k-points, 96-point k-mesh for the field's response in a reduced basis, spin-polarised): 10 min on 32 vCPUs (AMD EPYC).", "phonopy, phonon spectrum and thermal properties from given force constants (34 atoms): 19 s on 4 vCPUs (AMD EPYC).", "phonopy, phonon density of states from given force constants (34 atoms): 8 s on 4 vCPUs (AMD EPYC).", "phonopy, phonon dispersion from given force constants (34 atoms): 2 s on 4 vCPUs (AMD EPYC).", "Together these used 322 vCPU-hours."]}}